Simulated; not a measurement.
{"material": "amorphous Na₂Si₂O₅", "defect": "Ce in place of Si", "method": "These results are calculated by density functional theory, in the hybrid HSE06 unless a key names another functional. The film is modelled by 6 periodic cells, with no surface, which were chosen from 8 for a low energy, a wide gap and few dangling bonds. First the learned potential PET-MAD-S 1.6 quenched them from the melt at about 70 K/ps, with springs to keep hot anions from pairing. r²SCAN then aged each by keeping whichever of over 100 local disturbances lowered it, and r²SCAN+rVV10 relaxed it to zero stress. Plain r²SCAN then relaxed its atoms once more. Each site is a random Si atom of a cell. The film only relaxes about the defect, and isn't melted or annealed with it, so an impurity that was there during growth may be bonded otherwise. Our plane-wave PAW DFT code relaxed each charge at fixed volume and spin, first in r²SCAN (500 eV) from distorted starts and from the neighbouring charges' structures, and then in HSE06 (450 eV) from the best of those, at the k-point (¼, ¼, ¼), with Γ too for the band edges. Spin–orbit coupling and zero-point motion are left out. Charged cells have Kumagai and Oba's correction, and vertical levels that of Gake et al., both in our own code, with the film's dielectric constants from perturbation theory in r²SCAN, at Γ in one to three of its cells.", "known_error": "In our tests, mostly on vacancies, H and main-group guests in oxides and nitrides, a site's thermodynamic level in HSE06 moved by 0.05 eV in VASP at the same structures (root mean square), by 0.2 in a cell four times as large, and by 0.2 with 60% more starts, which moved a mean of six sites by 0.1. Most hardly moved, and a few by 1 eV or more. Those starts moved HSE06's vertical levels by 0.4 eV, and formation energies in both HSE06 and r²SCAN by 0.2, apart from two sites in Si₃N₄. Where we compared them, HSE06's gaps of such cells lay from about 1.5 eV under measured ones (SiO₂ and AlN) to about 1 over (Nb₂O₅), so whether a level near an edge is in a real film's gap isn't settled.", "check_against_measurements": "In HSE06, eleven vertical levels in amorphous oxides were 0.9 eV from measured absorption, photoemission and detrapping energies (root mean square), which misses our bar of 0.6, though an absorption also has the attraction that these leave out. The error in a change was 1.2 eV, against 2.1 for predicting none. HSE06's thermodynamic levels in two silicate glasses failed against redox potentials in melts: under 80% of pairs were in order, and changes were worse than predicting none. A melt compensates each charge and these cells don't, and the errors follow the defect's charge, by about 1 eV for each unit.", "warnings": ["Some of these results are doubtful; see the notes after them."], "definitions": "A level is the Fermi level at which two relaxed charges are equal in energy, whatever barrier lies between them. A vertical level keeps the atoms of its first charge, and has no attraction between electron and hole. Each method's edges are its own highest filled and lowest empty levels of the same cell with nothing added. They can be tail states, and they and the film's own traps can lie on the miscoordinated atoms that a fast quench leaves. U is the level at which a charge gains an electron less that at which it loses one. It is given only at sites where every carrier is on or beside the defect, and the spin on the Ce changes in both steps with no bond between anions made or broken, so its mean needn't be the difference of the mean levels. A carrier counts as spread if under about half of it lies in a sphere of 15 atoms' volume. So small a cell can't hold a shallow, hydrogen-like state. A state with no unpaired electron is spin-restricted. Each method has its own state of each charge, which is the lowest that it found, except that one with a spread carrier has to be 0.7 eV lower to count, and one with a carrier trapped elsewhere 0.5 eV. Charges that weren't tried can be lower, as the film itself can trap further carriers. A bond is any contact within 0.45 Å of the covalent radii's sum that no third atom bridges at over 80°. Formation energies have the Fermi level at the method's own valence edge, and exchange atoms with fcc Ce and Si. They leave out what the glass itself gained, where undoing the defect shows a gain. If the Ce held all the change, its formal valence would be the charge plus 4. An atom's spin or share is that in its Voronoi cell.", "charges_tried": ["+1", "0", "−1"], "site": "2 of 6", "place_angstrom": [9.02, 5.98, 3.24], "bonds_of_the_Si_that_was_there_in_r2scan": "O at 1.61, O at 1.62, O at 1.62, O at 1.64 Å", "the_host_cells_atoms_by_number_of_bonds_in_r2scan": {"Na": {"3": 1, "4": 2, "5": 10, "6": 8, "7": 1, "8": 2}, "O": {"2": 7, "3": 24, "4": 22, "5": 6, "6": 1}, "Si": {"4": 24}}, "structure_before_relaxing_made_from_the_r2scan_host": {"lattice_angstrom": [[10.589, -0.218, 0.192], [-0.207, 11.589, 0.108], [0.203, 0.111, 12.013]], "positions_angstrom": {"Na1": [7.63, 2.63, 9.04], "Na2": [1.28, 5.92, 12.52], "Na3": [9.73, 9.2, 6.45], "Na4": [4.71, 7.8, 6.11], "Na5": [3.9, 10.89, 1.09], "Na6": [6.11, 7.22, 3.05], "Na7": [7.32, 7.64, 7.74], "Na8": [10.14, 3.08, 7.46], "Na9": [3.55, 5.18, 3.94], "Na10": [4.49, 3.55, 10.03], "Na11": [-0.04, -0.56, 8.69], "Na12": [2.66, 6.22, 9.06], "Na13": [10.34, 0.26, 1.54], "Na14": [6.35, 6.06, 10.46], "Na15": [8.47, 9.91, -0.77], "Na16": [1.12, 0.58, 6.24], "Na17": [0.13, 6.3, 6.64], "Na18": [10.03, 1.75, 10.68], "Na19": [1.95, 9.07, 9.45], "Na20": [0.63, -2.42, -0.08], "Na21": [10.51, 3.63, 4.71], "Na22": [2.72, 2.53, 1.8], "Na23": [6.07, 3.47, 3.04], "Na24": [7.09, 10.7, 7.96], "O25": [6.88, 3.52, 5.14], "O26": [8.97, 4.7, 6.29], "O27": [8.69, 7.25, 2.3], "O28": [9.5, 3.69, 9.56], "O29": [9.94, 1.62, 5.39], "O30": [3.19, 9.87, 3.09], "O31": [9.52, 7.58, 7.89], "O32": [2.31, 2.01, 10.47], "O33": [8.55, 6.33, 10.06], "O34": [9.19, 9.74, 1.45], "O35": [4.8, 10.33, 9.08], "O36": [2.68, 4.79, 1.67], "O37": [4.0, 2.84, 3.66], "O38": [3.38, 9.64, 5.76], "O39": [2.21, 0.61, 0.86], "O40": [1.22, 10.08, 7.29], "O41": [10.0, 8.9, 3.87], "O42": [6.77, 9.18, 6.07], "O43": [9.12, 11.16, 7.12], "O44": [3.33, 0.87, 8.36], "O45": [10.87, 6.03, 9.72], "O46": [6.66, 3.73, 10.69], "O47": [3.83, 8.18, 1.29], "O48": [-0.37, 8.85, 10.09], "O49": [1.34, 4.55, 6.21], "O50": [9.85, 2.36, 1.01], "O51": [5.23, 1.54, 5.68], "O52": [5.95, 10.62, 11.44], "O53": [4.0, 7.47, 3.92], "O54": [2.32, 7.65, 11.35], "O55": [4.0, 4.69, 6.37], "O56": [0.61, -0.02, 11.02], "O57": [6.42, 5.73, 6.49], "O58": [4.94, 5.55, 8.74], "O59": [10.33, 6.32, 4.16], "O60": [2.7, 7.83, 7.53], "O61": [6.31, 1.39, 0.26], "O62": [4.77, 3.45, 0.67], "O63": [7.71, 5.8, 4.2], "O64": [5.37, 10.6, 4.28], "O65": [1.6, 7.87, 2.7], "O66": [2.75, 2.36, 5.96], "O67": [3.27, 0.37, 4.45], "O68": [9.41, 4.61, 2.48], "O69": [9.77, 4.9, 11.94], "O70": [0.74, 1.62, 8.29], "O71": [5.94, 3.35, 7.55], "O72": [2.71, 3.46, 8.32], "O73": [4.24, 5.93, -0.13], "O74": [3.23, -0.43, 10.65], "O75": [7.06, 9.03, 9.55], "O76": [7.4, 9.21, 3.46], "O77": [5.37, 1.11, 9.97], "O78": [8.02, 0.57, 10.18], "O79": [1.17, 8.23, 5.38], "O80": [5.25, 5.4, 2.31], "O81": [7.44, 3.58, 1.16], "O82": [7.62, 1.51, 6.79], "O83": [7.78, 11.42, 4.86], "O84": [4.85, 8.3, 10.82], "Si85": [2.11, 8.97, 6.6], "Si86": [0.54, 7.97, 3.93], "Si87": [2.04, 0.58, 11.35], "Si88": [2.63, 3.82, 6.69], "Si89": [2.16, 1.97, 8.82], "Si90": [5.29, 4.87, 7.38], "Si91": [3.82, 7.57, 11.84], "Si92": [3.84, 1.84, 4.86], "Si93": [3.77, 10.51, 4.47], "Si94": [6.63, 0.58, 10.94], "Si95": [8.81, 8.88, 2.7], "Si96": [7.6, 4.95, 5.61], "Si97": [4.21, 0.08, 9.45], "Si98": [6.85, 10.09, 4.77], "Si99": [9.08, 3.72, 1.1], "Si100": [9.62, 5.06, 10.29], "Si101": [9.78, 7.36, 9.44], "Si102": [6.42, 2.43, 6.26], "Si103": [5.73, 9.5, 10.21], "Si104": [3.21, 8.24, 2.81], "Si105": [8.64, 12.22, 6.05], "Si106": [6.28, 3.05, 0.12], "Si107": [4.21, 4.94, 1.22], "Ce108": [9.02, 5.98, 3.24]}}, "gap_in_hse06_ev": 5.28, "gap_in_r2scan_ev": 4.19, "levels": [{"charges": "+1/0", "above_valence_edge_in_hse06_ev": 0.34, "below_conduction_edge_in_hse06_ev": 4.94, "above_valence_edge_in_r2scan_ev": -0.24, "notes_on_hse06": ["Here a carrier lies mainly on the film's atoms beyond the defect's first neighbours at charge +1, in a trap that the film has anyway or that the defect made."]}, {"charges": "0/−1", "above_valence_edge_in_hse06_ev": 2.23, "below_conduction_edge_in_hse06_ev": 3.06, "above_valence_edge_in_r2scan_ev": 1.85}], "vertical_levels": [{"from_charge": "0", "to_charge": "−1", "above_valence_edge_in_hse06_ev": 3.68, "below_conduction_edge_in_hse06_ev": 1.6}, {"from_charge": "−1", "to_charge": "0", "above_valence_edge_in_hse06_ev": 0.82, "below_conduction_edge_in_hse06_ev": 4.47}], "states_in_hse06": [{"charge": "+1", "unpaired_electrons": 1, "carriers": "some trapped elsewhere in the film", "lowest_of_the_charges_tried_at_fermi_levels": "below 0.34 eV", "formation_energy_in_r2scan_ev": -0.2, "correction_included_in_hse06_ev": 0.52, "bonds_of_the_added_Ce": "O at 2.09, O at 2.10, O at 2.26, O at 2.33, O at 2.35, O at 2.63 Å", "atoms_with_most_spin": [{"atom": "O31", "spin": 0.71, "from_the_added_atom_angstrom": 5.9, "bonds": "Si at 1.65, Na at 2.33, Na at 2.35, Na at 2.46 Å"}, {"atom": "O48", "spin": 0.23, "from_the_added_atom_angstrom": 5.6, "bonds": "Si at 1.57, Na at 2.34, Na at 2.36, Na at 2.43, Na at 2.66 Å"}], "unpaired_electrons_tried_in_either_method": [1], "starts": {"HSE06": 3, "r²SCAN": 14}, "largest_force_ev_per_angstrom": 0.031, "relaxed_positions_of_atoms_that_moved_over_0.15_angstrom": {"Na2": [1.34, 5.62, 13.94], "Na3": [9.45, 9.24, 6.21], "Na4": [4.16, 7.35, 6.09], "Na6": [5.9, 7.84, 2.8], "Na7": [7.15, 7.89, 7.69], "Na9": [4.45, 5.11, 4.09], "Na11": [-0.1, -0.52, 8.48], "Na12": [2.55, 6.33, 9.29], "Na13": [10.63, 0.22, 1.59], "Na15": [8.64, 10.1, -0.75], "Na16": [0.98, 0.53, 5.97], "Na17": [0.29, 6.28, 6.79], "Na18": [10.15, 1.62, 10.42], "Na19": [1.89, 9.22, 9.35], "Na21": [10.4, 3.89, 4.71], "Na22": [3.11, 2.49, 1.79], "Na23": [6.8, 1.46, 2.87], "Na24": [7.16, 10.87, 8.04], "O25": [6.74, 3.78, 5.32], "O26": [8.88, 5.0, 6.42], "O27": [8.18, 7.6, 2.0], "O29": [9.83, 1.8, 5.25], "O30": [3.06, 9.88, 3.2], "O31": [9.44, 7.6, 8.03], "O32": [2.41, 1.94, 10.23], "O33": [8.53, 6.21, 10.17], "O34": [9.3, 9.92, 1.41], "O35": [4.92, 10.21, 9.16], "O36": [3.23, 4.79, 2.21], "O37": [4.65, 1.9, 3.27], "O38": [3.18, 9.39, 5.79], "O39": [2.22, 0.76, 0.72], "O40": [0.92, 9.99, 7.06], "O41": [9.8, 8.83, 3.77], "O42": [7.07, 9.38, 6.04], "O43": [9.05, 11.3, 6.93], "O44": [3.4, 0.57, 8.28], "O46": [6.82, 3.76, 10.76], "O47": [3.73, 8.32, 1.31], "O50": [9.74, 1.93, 0.6], "O51": [5.25, 1.61, 5.85], "O54": [2.47, 7.85, 11.15], "O55": [4.0, 4.91, 6.43], "O56": [0.77, -0.13, 10.8], "O57": [6.34, 5.88, 6.9], "O58": [4.68, 5.48, 8.99], "O59": [10.13, 6.21, 3.7], "O60": [2.25, 7.68, 7.5], "O62": [4.92, 3.56, 0.68], "O63": [7.3, 6.13, 4.5], "O64": [5.23, 10.51, 4.47], "O66": [3.02, 2.81, 5.23], "O67": [3.21, 0.28, 4.84], "O68": [9.69, 4.01, 2.42], "O69": [9.77, 4.69, 11.97], "O70": [0.85, 1.51, 8.05], "O71": [5.85, 3.43, 7.71], "O72": [2.94, 3.14, 7.94], "O73": [4.14, 6.0, 0.04], "O74": [3.38, -0.45, 10.7], "O75": [7.23, 9.07, 9.61], "O76": [7.34, 9.65, 3.33], "O79": [0.9, 8.04, 5.25], "O80": [5.87, 5.6, 2.05], "O81": [7.57, 3.44, 1.27], "O82": [7.66, 1.75, 6.84], "O83": [7.51, 11.78, 4.81], "O84": [5.13, 8.24, 10.99], "Si85": [1.78, 8.81, 6.48], "Si86": [0.27, 7.82, 3.77], "Si87": [2.13, 0.58, 11.21], "Si88": [2.71, 3.84, 6.46], "Si89": [2.29, 1.78, 8.58], "Si90": [5.17, 4.93, 7.61], "Si92": [4.07, 1.68, 4.71], "Si93": [3.64, 10.41, 4.64], "Si95": [8.68, 9.06, 2.57], "Si96": [7.45, 5.22, 5.83], "Si97": [4.32, -0.03, 9.45], "Si98": [6.82, 10.28, 4.77], "Si99": [9.25, 3.33, 1.01], "Si100": [9.63, 4.92, 10.35], "Si101": [9.72, 7.22, 9.61], "Si102": [6.37, 2.61, 6.39], "Si103": [5.9, 9.47, 10.31], "Si104": [3.06, 8.27, 2.81], "Si105": [8.53, 12.44, 5.97], "Si107": [4.52, 5.04, 1.33], "Ce108": [8.12, 5.61, 2.64]}}, {"charge": "0", "unpaired_electrons": 0, "lowest_of_the_charges_tried_at_fermi_levels": "above 0.34 eV and below 2.23 eV", "formation_energy_in_r2scan_ev": -0.44, "bonds_of_the_added_Ce": "O at 2.08, O at 2.10, O at 2.24, O at 2.34, O at 2.34, O at 2.61 Å", "unpaired_electrons_tried_in_either_method": [0], "starts": {"HSE06": 1, "r²SCAN": 9}, "largest_force_ev_per_angstrom": 0.038, "relaxed_positions_of_atoms_that_moved_over_0.15_angstrom": {"Na2": [1.37, 5.66, 13.9], "Na3": [9.47, 9.18, 6.35], "Na4": [4.23, 7.39, 6.11], "Na6": [5.93, 7.81, 2.85], "Na7": [7.23, 7.83, 7.7], "Na9": [4.49, 5.07, 4.1], "Na11": [-0.08, -0.61, 8.52], "Na12": [2.54, 6.32, 9.25], "Na13": [10.61, 0.24, 1.52], "Na15": [8.64, 10.05, -0.75], "Na16": [0.98, 0.52, 6.0], "Na17": [0.11, 6.29, 6.8], "Na18": [10.13, 1.65, 10.39], "Na21": [10.4, 3.87, 4.71], "Na22": [3.14, 2.5, 1.81], "Na23": [6.77, 1.48, 2.9], "Na24": [7.16, 10.83, 8.03], "O25": [6.63, 3.72, 5.29], "O27": [8.22, 7.61, 2.03], "O29": [9.85, 1.77, 5.26], "O32": [2.4, 1.97, 10.26], "O34": [9.28, 9.95, 1.44], "O35": [4.9, 10.24, 9.16], "O36": [3.25, 4.81, 2.2], "O37": [4.65, 2.01, 3.35], "O38": [3.22, 9.4, 5.75], "O39": [2.26, 0.77, 0.75], "O40": [1.0, 10.03, 7.06], "O41": [9.85, 8.84, 3.79], "O42": [6.99, 9.39, 6.06], "O43": [9.05, 11.28, 6.95], "O44": [3.4, 0.63, 8.29], "O50": [9.8, 1.99, 0.56], "O51": [5.21, 1.55, 5.91], "O54": [2.48, 7.79, 11.19], "O55": [4.01, 4.9, 6.45], "O56": [0.73, -0.07, 10.87], "O57": [6.37, 5.82, 6.89], "O58": [4.71, 5.48, 8.98], "O59": [10.14, 6.22, 3.74], "O60": [2.35, 7.72, 7.5], "O62": [4.97, 3.54, 0.73], "O63": [7.28, 6.07, 4.48], "O64": [5.24, 10.57, 4.41], "O66": [2.97, 2.78, 5.31], "O67": [3.19, 0.28, 4.78], "O68": [9.74, 4.04, 2.39], "O69": [9.85, 4.77, 11.94], "O70": [0.83, 1.51, 8.09], "O71": [5.83, 3.39, 7.72], "O72": [2.89, 3.2, 7.99], "O73": [4.21, 5.98, 0.03], "O75": [7.21, 9.1, 9.6], "O76": [7.36, 9.62, 3.37], "O79": [0.96, 8.05, 5.26], "O80": [5.9, 5.6, 2.06], "O81": [7.63, 3.49, 1.21], "O82": [7.65, 1.74, 6.84], "O83": [7.51, 11.78, 4.81], "O84": [5.12, 8.26, 10.99], "Si85": [1.83, 8.82, 6.49], "Si86": [0.3, 7.82, 3.8], "Si88": [2.69, 3.87, 6.5], "Si89": [2.27, 1.81, 8.62], "Si90": [5.19, 4.92, 7.61], "Si92": [4.05, 1.69, 4.75], "Si93": [3.65, 10.42, 4.6], "Si95": [8.71, 9.07, 2.6], "Si96": [7.43, 5.12, 5.79], "Si98": [6.81, 10.28, 4.79], "Si99": [9.32, 3.4, 0.95], "Si102": [6.34, 2.56, 6.4], "Si103": [5.88, 9.49, 10.3], "Si105": [8.54, 12.42, 5.98], "Si107": [4.56, 5.04, 1.33], "Ce108": [8.17, 5.62, 2.63]}}, {"charge": "−1", "unpaired_electrons": 1, "carriers": "on or beside the defect", "lowest_of_the_charges_tried_at_fermi_levels": "above 2.23 eV", "formation_energy_in_r2scan_ev": 1.41, "correction_included_in_hse06_ev": 0.05, "bonds_of_the_added_Ce": "O at 2.19, O at 2.27, O at 2.41, O at 2.45, O at 2.46, O at 2.65 Å", "atoms_with_most_spin": [{"atom": "Ce108", "spin": 0.99}], "unpaired_electrons_tried_in_either_method": [1], "starts": {"HSE06": 1, "r²SCAN": 9}, "largest_force_ev_per_angstrom": 0.057, "relaxed_positions_of_atoms_that_moved_over_0.15_angstrom": {"Na2": [1.36, 5.6, 13.98], "Na3": [9.5, 9.19, 6.32], "Na4": [4.28, 7.39, 6.09], "Na6": [6.03, 7.73, 2.97], "Na7": [7.28, 7.84, 7.68], "Na9": [4.61, 5.11, 4.07], "Na10": [4.5, 3.42, 10.15], "Na11": [-0.09, -0.63, 8.52], "Na12": [2.53, 6.34, 9.27], "Na13": [10.63, 0.31, 1.57], "Na15": [8.69, 10.07, -0.68], "Na16": [1.0, 0.53, 6.0], "Na18": [10.13, 1.64, 10.31], "Na19": [1.82, 9.17, 9.41], "Na20": [0.64, -2.62, -0.02], "Na21": [10.42, 3.89, 4.67], "Na22": [3.14, 2.49, 1.82], "Na23": [6.84, 1.55, 2.91], "Na24": [7.17, 10.83, 8.03], "O25": [6.6, 3.76, 5.31], "O26": [8.83, 4.84, 6.23], "O27": [8.24, 7.68, 1.98], "O29": [9.88, 1.79, 5.28], "O32": [2.41, 1.97, 10.25], "O34": [9.36, 10.02, 1.52], "O35": [4.89, 10.21, 9.16], "O36": [3.23, 4.76, 2.21], "O37": [4.69, 1.99, 3.34], "O38": [3.28, 9.43, 5.77], "O39": [2.24, 0.77, 0.73], "O40": [1.04, 10.05, 7.08], "O41": [9.86, 8.81, 3.83], "O42": [7.0, 9.43, 6.08], "O43": [9.07, 11.3, 6.95], "O44": [3.39, 0.61, 8.28], "O46": [6.8, 3.75, 10.76], "O50": [9.74, 1.92, 0.44], "O51": [5.23, 1.56, 5.91], "O54": [2.47, 7.85, 11.18], "O55": [4.02, 4.92, 6.47], "O56": [0.76, -0.09, 10.81], "O57": [6.37, 5.82, 6.99], "O58": [4.68, 5.44, 9.04], "O59": [10.28, 6.17, 3.81], "O60": [2.4, 7.75, 7.52], "O62": [4.94, 3.52, 0.69], "O63": [7.12, 6.17, 4.54], "O64": [5.27, 10.61, 4.42], "O66": [3.01, 2.81, 5.3], "O67": [3.21, 0.3, 4.79], "O68": [9.88, 3.88, 2.34], "O69": [9.78, 4.72, 11.92], "O70": [0.84, 1.52, 8.08], "O71": [5.83, 3.39, 7.75], "O72": [2.91, 3.18, 7.97], "O73": [4.11, 5.96, 0.01], "O75": [7.21, 9.09, 9.58], "O76": [7.4, 9.66, 3.4], "O79": [1.02, 8.09, 5.27], "O80": [5.83, 5.61, 2.02], "O81": [7.62, 3.39, 1.26], "O82": [7.67, 1.78, 6.84], "O83": [7.53, 11.82, 4.83], "O84": [5.12, 8.22, 10.98], "Si85": [1.88, 8.85, 6.51], "Si86": [0.35, 7.82, 3.82], "Si88": [2.7, 3.89, 6.49], "Si89": [2.28, 1.81, 8.6], "Si90": [5.18, 4.91, 7.66], "Si92": [4.08, 1.7, 4.75], "Si93": [3.68, 10.44, 4.6], "Si95": [8.74, 9.08, 2.61], "Si96": [7.38, 5.2, 5.78], "Si98": [6.84, 10.32, 4.79], "Si99": [9.33, 3.33, 0.94], "Si102": [6.35, 2.59, 6.41], "Si103": [5.88, 9.47, 10.29], "Si105": [8.56, 12.45, 6.0], "Si106": [6.42, 3.05, 0.18], "Si107": [4.51, 5.02, 1.32], "Ce108": [8.2, 5.59, 2.63]}}], "notes_on_the_results": {"warnings": ["HSE06 often shares a hole between two O in silica, as at five of our six sites of Al there, where spin resonance finds it on one."]}}